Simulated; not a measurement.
{"formula": "Ba2Pt3AgSi4", "space_group": "P-4m2", "property": "relaxed structure and formation energy", "method": {"name": "r²SCAN", "program": "dft", "known_error": "On alloys and other crystals with few anions or none in our tests, it missed measured formation enthalpies by 0.05 eV per atom and volumes by 1.5% on average. Its competing phases and elements may have used any of our builds. Put on one zero, their energies agreed within 0.13 meV per atom in nine of ten, but about one magnetic run in fifty ended in another state."}, "notes": ["A learned potential took the relaxation's first steps, and DFT finished it. No distortion of lower symmetry was looked for, except any that an order of spins or orbitals brings, so the crystal may be unstable against one.", "The values with spin–orbit coupling rest on a further run, with no atom moved. All the others leave it out.", "The hull is built from a list of measured and predicted phases of these elements, in the same method. Most of those were relaxed by a learned potential and then loosely by DFT, which in a few left the potential's cell as it was.", "In our tests the cohesive energies of 22 transition metals missed by 0.4 eV per atom on average, and a compound carries its elements' errors in proportion.", "The states at the Fermi level are averaged over about 0.1 eV.", "A label such as Pt1 counts that element's sites, in the structure's order.", "The formation energy is relative to bcc Ba, fcc Pt, fcc Ag and diamond Si.", "Our list of phases has no other structure of this formula, so none was compared."], "structure": {"cell": {"a": 4.447, "c": 10.12}, "sites": [["Ba", "2g", 0, 0.5, 0.2542], ["Pt", "1a", 0, 0, 0], ["Pt", "2g", 0, 0.5, 0.614], ["Ag", "1b", 0.5, 0.5, 0], ["Si", "1c", 0.5, 0.5, 0.5], ["Si", "1d", 0, 0, 0.5], ["Si", "2g", 0, 0.5, 0.8701]], "relaxed_in": "r²SCAN", "before_relaxation": {"source": "a guess, made by putting other elements into a known structure and scaling its cell", "space_group": "P-4m2", "cell": {"a": 4.398, "c": 10.29}, "sites": [["Ba", "2g", 0, 0.5, 0.2506], ["Pt", "1a", 0, 0, 0], ["Pt", "2g", 0, 0.5, 0.6222], ["Ag", "1b", 0.5, 0.5, 0], ["Si", "1c", 0.5, 0.5, 0.5], ["Si", "1d", 0, 0, 0.5], ["Si", "2g", 0, 0.5, 0.8738]]}}, "values": {"formation_energy_eV_per_atom": -0.706, "energy_above_hull_meV_per_atom": 149, "cohesive_energy_eV_per_atom": 4.97, "band_gap_eV": 0.0, "states_at_fermi_level_per_eV_per_atom": 0.49, "unenhanced_sommerfeld_coefficient_mJ_per_K2_per_mol_of_atoms": 1.16, "density_g_per_cm3": 8.96, "volume_Å3_per_atom": 20.01, "magnetic_order": "none", "formation_energy_with_spin_orbit_eV_per_atom": -0.698, "band_gap_with_spin_orbit_eV": 0.0, "states_at_fermi_level_with_spin_orbit_per_eV_per_atom": 0.49, "dimensions_of_bonding": 3, "is_polar": false, "nearest_neighbours_Å": {"Pt–Si": 2.51, "Ag–Si": 2.58, "Ba–Si": 3.34}, "neighbours": {"Ba": "8 Si (4 at 3.34 and 4 at 3.39 Å), 7 Pt (2 at 3.40, 4 at 3.42 and 1 at 3.64 Å) and 2 Ag at 3.40 Å [1 more Si at 3.89 Å]", "Pt1": "4 Si at 2.58 Å, 4 Ag at 3.14 Å and 4 Ba at 3.40 Å", "Pt2": "5 Si (4 at 2.51 and 1 at 2.59 Å) and 5 Ba (4 at 3.42 and 1 at 3.64 Å)", "Ag": "4 Si at 2.58 Å, 4 Pt at 3.14 Å and 4 Ba at 3.40 Å", "Si1 and Si2": "4 Pt at 2.51 Å, 4 Si at 3.14 Å and 4 Ba at 3.34 Å", "Si3": "3 Pt (2 at 2.58 and 1 at 2.59 Å), 2 Ag at 2.58 Å and 4 Ba at 3.39 Å [1 more Ba at 3.89 Å]"}, "shortest_distances_of_other_pairs_Å": {"Pt–Pt": 3.9}, "lowest_mixture_of_other_formulas": [{"formula": "BaPt2Si2", "space_group": "C2/c", "share_of_atoms": 0.75, "formation_energy_eV_per_atom": -1.036, "structure_is_by_analogy": true}, {"formula": "Ba2AgSi3", "space_group": "Fddd", "share_of_atoms": 0.15, "formation_energy_eV_per_atom": -0.518, "structure_is_from": "the Materials Project"}, {"formula": "Ag", "share_of_atoms": 0.075}, {"formula": "Si", "share_of_atoms": 0.025}], "energy_above_that_mixture_meV_per_atom": 149}, "notes_on_the_results": {"notes": ["No lower state came from starting with parallel spins."]}, "run_times": {"relaxation_and_ground_state": ["The learned potential PET-MAD, first guess at the structure, which DFT may not use (10 atoms): 16 s on 4 vCPUs (AMD EPYC).", "r²SCAN single point, 5 runs (10 atoms): from 12 s (192 k-points, light settings) to 23 s (192 k-points, spin-polarised, light settings) on 4 vCPUs (AMD EPYC), summing to 96 s.", "r²SCAN relaxation (10 atoms, 196 k-points, 6 steps): 13 s on 16 vCPUs (AMD EPYC).", "r²SCAN single point with band energies (10 atoms, 256 k-points, bands at 115 k-points): 17 s on 16 vCPUs (AMD EPYC).", "r²SCAN single point with density of states (10 atoms, 147 k-points, 1,176-point k-mesh for the density of states): 11 s on 16 vCPUs (AMD EPYC).", "r²SCAN+SOC single point with density of states (10 atoms, 147 k-points, 1,176-point k-mesh for the density of states): 36 s on 16 vCPUs (AMD EPYC).", "Together these used 28 vCPU-minutes."]}}